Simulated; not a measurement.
{"material": "amorphous Ta₅₈Pb₃₆Nb₆ oxide", "nominal_atomic_percent": {"Nb": 2.03, "O": 66.22, "Pb": 12.16, "Ta": 19.59}, "how_its_cells_were_made": "The learned potential PET-MAD-S 1.6 cooled 6 melts of about 102 atoms (starting temperature 4200 to 4500 K) at 91 to 99 K/ps, with its pressure corrected to DFT's, to 45% of their starting temperature, and then to 300 K in a few ps. VASP, in r²SCAN+rVV10 without spin, then relaxed each glass's atoms and volume at 0 K. Springs kept the hot anions from pairing. So fast a quench leaves more disorder than a real glass has, and the composition may really crystallise or unmix.", "cells": 6, "density": {"method": "The volume that VASP's r²SCAN+rVV10 gave after the learned potential's quench.", "known_error": "It was 4% from the measured density (root mean square) in 45 oxide glasses and dense films.", "g_per_cm3": 7.81}, "thermal_conductivity": {"method": "Calculated by the harmonic theory of Allen and Feldman, in r²SCAN+rVV10 without spin, by our plane-wave PAW DFT code. That relaxed each cell's atoms again at its volume, to 0.003 eV/Å, and found its force constants by perturbation theory, at 500 eV and Γ. They were interpolated to 4×4×4 wavevectors, with the long-ranged forces of the Born charges. A mode's diffusivity sums its couplings to the others by the heat flux, and we gave that sum's delta function a Gaussian's standard deviation of 0.89 to 0.96 meV, which is four spacings of the lower half of the modes. The modes have Bose–Einstein statistics, and the structure is frozen at every temperature. Anharmonicity, the long free paths of sound waves, any electrons' heat and a film's interfaces are left out.", "known_error": "It usually reads low, and it failed its check on films. For about 55 bulk oxide glasses at room temperature, it gave a median 0.8 of the measured value, and 0.65 to 1.1 for eight in ten. About a quarter of those were measured as diffusivities, which we multiplied by our own heat capacities. For 19 oxide and nitride films the median was 0.8 too, but that range was 0.5 to 1.6, and it predicted the changes between one laboratory's films no better than assuming none. In–Zn and In–Ga–Zn oxides read 0.45 to 0.75, and no oxide of Hf or Zr could be checked. Other temperatures are nearly unchecked, and the cold values can be much lower still, as Si₃N₄'s was at 100 K.", "numerical_tests": "In tests on three to fourteen oxide cells each, other k-points, a higher cutoff or HSE06 moved the value at 300 K by under 2%. Twice the atoms moved Al₂O₃'s by 2%, and SiO₂'s by −1 ± 8%. VASP's force constants, with our own sum, agreed within 3% in two cells.", "cautions": ["Some of these results are doubtful; see the notes after them."], "at_300_k_w_per_m_k": 0.518, "its_standard_error_over_the_cells": 0.02, "by_cell_at_300_k_w_per_m_k": {"1": 0.488, "2": 0.468, "3": 0.551, "4": 0.549, "5": 0.495, "6": 0.557}, "thermal_diffusivity_at_300_k_mm2_per_s": 0.251, "by_temperature_w_per_m_k": {"100 K": 0.281, "150 K": 0.37, "200 K": 0.435, "250 K": 0.483, "300 K": 0.518, "400 K": 0.563, "500 K": 0.589, "600 K": 0.604}, "notes_on_the_results": {"cautions": ["In cell 4, some interpolated modes away from Γ are imaginary, and are left out."]}}, "minimum_thermal_conductivity": {"method": "Cahill and Pohl's formula, for comparison, with the speeds of sound from Voigt's averages of VASP's r²SCAN+rVV10 elastic constants. For those a learned potential proposed how the ions follow a strain.", "known_error": "For about 75 oxides and nitrides, the value at 300 K was a median 1.0 times the measured one, and 0.7 to 1.6 for eight in ten. Such cells' Young's moduli average about a fifth under the measured ones, so the speeds are probably a tenth low.", "longitudinal_and_transverse_speeds_km_per_s": [3.18, 1.65], "at_300_k_w_per_m_k": 0.55, "at_high_temperature_w_per_m_k": 0.58}, "thermodynamics": {"method": "Our harmonic sums over the same r²SCAN+rVV10 modes of our DFT code, at constant volume.", "known_error": "They weren't checked against measurements. They leave out anharmonicity, expansion, the glass transition and the configurational entropy.", "heat_capacity_j_per_g_k": {"100 K": 0.133, "150 K": 0.181, "200 K": 0.217, "250 K": 0.244, "300 K": 0.264, "400 K": 0.291, "500 K": 0.306, "600 K": 0.315}, "vibrational_entropy_at_300_k_j_per_k_and_mole_of_atoms": 24.6, "zero_point_energy_mev_per_atom": 63.2}, "vibrations": {"method": "Our sums over the same harmonic r²SCAN+rVV10 modes and Allen–Feldman diffusivities of our DFT code, with the cells pooled. A participation ratio is 1 where all atoms share a mode's energy equally.", "known_error": "They weren't checked against measurements. In four cells of various glasses, VASP's wavenumbers agreed within about 5 cm⁻¹ (root mean square). So small a cell describes the lowest band poorly, and overstates a localised mode's participation ratio.", "columns": ["per cent of the modes", "their mean diffusivity in mm²/s", "per cent of the conductivity at 300 K", "their mean participation ratio at Γ", "per cent of the infrared intensity at Γ, by the Born charges of every cell"], "by_wavenumber_per_cm": {"0 to 50": [6.6, 0.392, 13.1, 0.16, 0.3], "50 to 100": [12.4, 0.27, 17.1, 0.22, 1.7], "100 to 150": [9.3, 0.23, 10.7, 0.31, 2.7], "150 to 200": [8.5, 0.216, 8.9, 0.35, 2.9], "200 to 250": [7.7, 0.232, 8.3, 0.34, 5.6], "250 to 300": [7.5, 0.266, 8.9, 0.33, 8.4], "300 to 350": [6.8, 0.271, 7.8, 0.32, 9.1], "350 to 400": [6.1, 0.255, 6.2, 0.28, 5.9], "400 to 450": [5.3, 0.215, 4.2, 0.24, 6.4], "450 to 500": [4.2, 0.182, 2.6, 0.17, 7.4], "500 to 550": [3.5, 0.158, 1.7, 0.14, 6.6], "550 to 600": [3.3, 0.207, 1.9, 0.15, 10.6], "600 to 650": [4.4, 0.233, 2.6, 0.18, 10.7], "650 to 700": [4.0, 0.253, 2.3, 0.19, 10.3], "700 to 750": [2.4, 0.312, 1.5, 0.18, 5.4], "750 to 800": [1.9, 0.281, 1.0, 0.18, 2.1], "800 to 850": [2.2, 0.162, 0.6, 0.17, 1.5], "850 to 900": [2.6, 0.103, 0.4, 0.13, 1.7], "900 to 950": [1.2, 0.042, 0.1, 0.06, 0.6], "950 to 1000": [0.1, 0.002, 0.0, 0.05, 0.0]}}, "dielectric_response": {"method": "Perturbation theory in r²SCAN+rVV10 by our DFT code, on a shifted 2×2×2 mesh, with the ions' part from the harmonic modes at Γ. One soft mode can dominate that part in a cell, so these are medians over every cell.", "known_error": "These weren't themselves checked against measurements. In 356 oxide cells both constants were a median 2% above those of a method in VASP, whose static constant erred by about 25% against measured oxides. That one was 1.6 to 1.8 times too high for five of nine films with much La or Zr, and only 0.4 to 0.6 of the four highest measured constants, those of Nb₂O₅, SrTa₂O₆, LaLuO₃ and a bismuth borate.", "electronic_dielectric_constant": 4.49, "static_dielectric_constant": 22.1, "mean_born_charges_e": {"Nb": 5.74, "O": -2.49, "Pb": 3.24, "Ta": 5.78}}, "run_times": ["r²SCAN+rVV10 relaxation, perturbation theory with a field and Allen–Feldman sums in our DFT code, 6 runs (101 to 103 atoms): 556 to 1,020 s each on 16 vCPUs (AMD EPYC, Intel Xeon)."]}